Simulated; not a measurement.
{"formula": "Cu2Fe3Nb(PO4)6", "space_group": "P1", "property": "band gap and magnetic moments under pressure", "method": {"name": "r²SCAN+U (U = 2.5 eV on Fe), from cells of slightly less and more volume with the shape and atoms relaxed, at 0 K", "program": "dft", "known_error": "In our tests of r²SCAN on nine mostly stiff crystals without moments, the gap's dE/d ln V was on average 1.0 eV from the measured one and its dE/dP 7 meV per GPa, though a soft crystal's error per GPa can be many times that, and those tests say nothing of a magnet's slopes."}, "notes": ["The remaining notes are on the crystal's structure and ground state.", "r²SCAN binds monovalent Cu in oxides too weakly against divalent Cu and the metal, by about 0.1 eV for each Cu atom in our test against measurement. So it makes Cu₂O unstable against CuO and Cu, though the real one is stable.", "r²SCAN+U can choose the wrong magnetic order, or give one to a crystal that really has none."], "caution": "Some of these results are doubtful; see the notes after them.", "structure": {"cell": {"a": 8.337, "b": 8.358, "c": 8.605, "alpha": 117.89, "beta": 92.36, "gamma": 118.27}, "sites": [["Cu", "1a", 0, 0, 0], ["Cu", "1a", 0.491, 0.9819, 0.4861], ["Fe", "1a", 0.3526, 0.272, 0.6379], ["Fe", "1a", 0.6338, 0.6924, 0.3368], ["Fe", "1a", 0.85, 0.2753, 0.1381], ["Nb", "1a", 0.1342, 0.6944, 0.8394], ["P", "1a", 0.0377, 0.7768, 0.2403], ["P", "1a", 0.2522, 0.5033, 0.4503], ["P", "1a", 0.4405, 0.2014, 0.9569], ["P", "1a", 0.5585, 0.7706, 0.0228], ["P", "1a", 0.7302, 0.4488, 0.5116], ["P", "1a", 0.947, 0.1777, 0.7348], ["O", "1a", 0.0073, 0.4159, 0.806], ["O", "1a", 0.0582, 0.8174, 0.0766], ["O", "1a", 0.0945, 0.326, 0.2604], ["O", "1a", 0.1035, 0.1538, 0.6692], ["O", "1a", 0.1788, 0.616, 0.6047], ["O", "1a", 0.2323, 0.0104, 0.9278], ["O", "1a", 0.234, 0.9452, 0.4008], ["O", "1a", 0.3234, 0.4002, 0.5121], ["O", "1a", 0.3867, 0.7818, 0.9569], ["O", "1a", 0.4117, 0.692, 0.4416], ["O", "1a", 0.4319, 0.1615, 0.7642], ["O", "1a", 0.4608, 0.408, 0.104], ["O", "1a", 0.5241, 0.5574, 0.873], ["O", "1a", 0.5539, 0.8062, 0.2122], ["O", "1a", 0.5709, 0.2729, 0.5341], ["O", "1a", 0.5936, 0.174, 0.0173], ["O", "1a", 0.6698, 0.5704, 0.4666], ["O", "1a", 0.7515, 0.0237, 0.5767], ["O", "1a", 0.7544, 0.9562, 0.0458], ["O", "1a", 0.8079, 0.3406, 0.3732], ["O", "1a", 0.8793, 0.8047, 0.2975], ["O", "1a", 0.8893, 0.6255, 0.7103], ["O", "1a", 0.9346, 0.15, 0.8994], ["O", "1a", 0.9908, 0.5504, 0.1637]], "relaxed_in": "r²SCAN+U (U = 2.5 eV on Fe)", "starting_structure": "a calculated one from the Materials Project"}, "values": {"gap_slope_with_pressure_meV_per_GPa": 13.9, "gap_slope_with_log_volume_eV": -1.65, "least_direct_gap_slope_with_log_volume_eV": null, "log_moment_slope_with_log_volume": 0.01, "hydrostatic_bulk_modulus_GPa": 119}, "ground_state": {"method": "r²SCAN+U", "program": "dft", "energy_above_hull_meV_per_atom": 42, "band_gap_eV": 0.71, "magnetic_order": "ferrimagnetic"}, "notes_on_the_results": {"notes": ["With 2% less and more volume (steps of 0.02 in ln V), and the shape and atoms relaxed, in the same magnetic order, the pressure changes by +2.42 and −2.33 GPa, which is a bulk modulus of 119 GPa. Each 1% of volume changes a by 0.35%, b by 0.38% and c by 0.32%, and the angles too.", "The r²SCAN+U gap changes by +31 meV when squeezed and by −35 meV when stretched, so dE/d ln V is −1.65 eV and dE/dP is 13.9 meV per GPa.", "The least direct gap changes by +55 meV when squeezed and by −74 meV when stretched. Those make no single slope. The squeezed side alone gives a dE/d ln V of −2.77 eV and the stretched side −3.69, and neither counts as a result.", "The integral of the spin density's size, which is 0.46 μB per atom, changes by −0.04% when squeezed and by +0.02% when stretched, so d ln m/d ln V is 0.01. The net moment doesn't change.", "The remaining notes are on the crystal's structure and ground state.", "The crystal's relaxation began in space group R3 with 36 atoms in the primitive cell, and didn't keep that symmetry.", "The crystal has moments on Cu, which has no U, and in our tests on such compounds the gap in r²SCAN+U was typically a third of HSE06's."]}, "run_times": {"this_property": ["r²SCAN+U relaxation in a fixed cell, 11 runs (36 atoms, 5×5×5 k-mesh, spin-polarised): from 3.5 min (1 step) to 21 min (6 steps) on 16 vCPUs, summing to 1.8 h.", "r²SCAN+U single point with band energies, 3 runs (36 atoms, 5×5×5 k-mesh, bands at 51 k-points, spin-polarised): 3.3 to 4.8 min each on 16 vCPUs (Intel Xeon), summing to 12 min.", "Together these used 32 vCPU-hours."]}}